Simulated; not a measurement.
{"formula": "KTlZnCl6", "space_group": "P312", "property": "Bader charges", "method": {"name": "r²SCAN+rVV10, with Bader's analysis of the density", "program": "our DFT code", "known_error": "In our tests on over 100 crystals, our DFT code's and VASP's mean charges of an element differed by 0.01 e in the median, and by about 0.3 e at most, in perchlorates, where our DFT code's match a calculation with all the electrons."}, "notes": ["A Bader charge is not an oxidation state: in a salt it's usually smaller, and in an alloy it also counts how the atoms share the space.", "Our own script averages the atoms' charges, and gives any maximum of the density on a bond between two like atoms of a non-metal or metalloid to those atoms.", "The values leave out spin–orbit coupling.", "The remaining notes are on the crystal's structure and ground state.", "The gap of a halide in r²SCAN+rVV10 is typically 25 to 35% too narrow, by our tests."], "values": {"mean_charges_e": {"K": 0.87, "Tl": 1.41, "Zn": 1.24, "Cl": -0.59}, "mean_basin_volumes_Å3": {"K": 21.6, "Tl": 17.7, "Zn": 10.3, "Cl": 32.2}}, "structure": {"cell": {"a": 6.542, "c": 6.71}, "sites": [["K", "1a", 0, 0, 0], ["Tl", "1d", "1/3", "2/3", 0.5], ["Zn", "1f", "2/3", "1/3", 0.5], ["Cl", "6l", 0.3775, 0.0162, 0.7162]], "relaxed_in": "r²SCAN+rVV10", "starting_structure": "a calculated one from the Alexandria database"}, "ground_state": {"method": "r²SCAN+rVV10", "program": "our DFT code", "energy_above_hull_meV_per_atom": 14, "magnetic_order": "none"}, "notes_on_the_results": {"notes": ["The basins leave out 2% of the cell, where the density is under 0.001 electrons per bohr³."]}, "run_times": {"this_property": ["Our DFT code, r²SCAN+rVV10 single point with Bader charges (9 atoms, 192 k-points): 32 s on 4 vCPUs (Intel Xeon)."]}}